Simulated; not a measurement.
{"formula": "NaB3H8", "space_group": "Pmn2_1", "property": "infrared spectrum", "method": {"name": "r²SCAN+rVV10, from the harmonic vibrations at Γ and the Born charges, with the response to a field in r²SCAN", "program": "dft", "known_error": "In our tests of r²SCAN on 200 measured infrared and Raman lines of 41 crystals, half of the frequencies were within 1.6% and nine in ten within 7%, soft ones worst, but no intensity was compared with a measurement."}, "notes": ["By symmetry, the optical modes are 16A2, seen in Raman spectra alone; and 19A1 + 15B1 + 19B2, seen in both Raman and infrared spectra.", "Only a few kinds of bond are examined in naming a mode's motion, so it may also stretch others.", "The lines are at their harmonic, transverse frequencies. Stability away from Γ wasn't calculated. Intensities are areas, averaged over directions and for a mole of the formula as it's written. A relative one has the largest as 100, and is null where symmetry forbids the line. Brackets give the direction of the field that is absorbed. Only the main shares of the kinetic energy are given.", "Harmonic stretches of bonds to H lie several per cent above the real ones.", "The remaining notes are on the crystal's structure and ground state.", "The gap in r²SCAN+rVV10 is typically 20 to 30% too narrow, by our tests."], "caution": "Some of these results are doubtful; see the notes after them.", "structure": {"cell": {"a": 7.587, "b": 5.768, "c": 4.394}, "sites": [["Na", "2a", 0, 0.0698, 0], ["B", "2a", 0, 0.496, 0.3828], ["B", "4b", 0.117, 0.7478, 0.5036], ["H", "2a", 0, 0.3206, 0.5338], ["H", "2a", 0, 0.4669, 0.1116], ["H", "4b", 0.1747, 0.7689, 0.7575], ["H", "4b", 0.1806, 0.5525, 0.4315], ["H", "4b", 0.1845, 0.8719, 0.3156]], "relaxed_in": "r²SCAN+rVV10", "starting_structure": "a measured one from the Crystallography Open Database"}, "values": {"infrared_active_lines": 53, "strongest_line_cm-1": 2466, "its_intensity_km_per_mol": 517, "total_intensity_km_per_mol": 2669, "highest_polar_longitudinal_frequency_cm-1": 2559, "lines": [{"frequency_cm-1": 65, "symmetry": "B1 (∥ a)", "relative_intensity": 13, "raman_active": true, "kinetic_energy": "Na 51%, B 34%, H 15%"}, {"frequency_cm-1": 87, "symmetry": "B2 (∥ b)", "relative_intensity": 0, "raman_active": true, "kinetic_energy": "Na 62%, B 30%"}, {"frequency_cm-1": 94, "symmetry": "A2", "relative_intensity": null, "raman_active": true, "kinetic_energy": "Na 50%, B 33%, H 17%"}, {"frequency_cm-1": 103, "symmetry": "A1 (∥ c)", "relative_intensity": 0, "raman_active": true, "kinetic_energy": "Na 79%, B 15%"}, {"frequency_cm-1": 131, "symmetry": "A1 (∥ c)", "relative_intensity": 16, "raman_active": true, "kinetic_energy": "Na 63%, B 29%"}, {"frequency_cm-1": 138, "symmetry": "A2", "relative_intensity": null, "raman_active": true, "kinetic_energy": "Na 41%, B 36%, H 23%"}, {"frequency_cm-1": 145, "symmetry": "B2 (∥ b)", "relative_intensity": 0, "raman_active": true, "kinetic_energy": "B 49%, Na 36%", "motion": "shifts B₃H₈ groups"}, {"frequency_cm-1": 167, "symmetry": "B2 (∥ b)", "relative_intensity": 21, "raman_active": true, "kinetic_energy": "Na 62%, B 31%"}, {"frequency_cm-1": 169, "symmetry": "A1 (∥ c)", "relative_intensity": 1, "raman_active": true, "kinetic_energy": "B 48%, H 34%, Na 18%"}, {"frequency_cm-1": 180, "symmetry": "B1 (∥ a)", "relative_intensity": 0, "raman_active": true, "kinetic_energy": "B 58%, H 40%", "motion": "turns B₃H₈ groups"}, {"frequency_cm-1": 193, "symmetry": "A2", "relative_intensity": null, "raman_active": true, "kinetic_energy": "B 68%, H 31%", "motion": "shifts B₃H₈ groups"}, {"frequency_cm-1": 199, "symmetry": "B2 (∥ b)", "relative_intensity": 0, "raman_active": true, "kinetic_energy": "B 55%, H 43%", "motion": "turns B₃H₈ groups"}, {"frequency_cm-1": 225, "symmetry": "A2", "relative_intensity": null, "raman_active": true, "kinetic_energy": "B 57%, H 35%", "motion": "turns B₃H₈ groups"}, {"frequency_cm-1": 226, "symmetry": "A1 (∥ c)", "relative_intensity": 0, "raman_active": true, "kinetic_energy": "B 69%, H 28%"}, {"frequency_cm-1": 234, "symmetry": "B1 (∥ a)", "relative_intensity": 4, "raman_active": true, "kinetic_energy": "B 58%, H 32%", "motion": "turns B₃H₈ groups"}, {"frequency_cm-1": 313, "symmetry": "A2", "relative_intensity": null, "raman_active": true, "kinetic_energy": "H 86%", "motion": "bends B₃H₈ groups"}, {"frequency_cm-1": 365, "symmetry": "B1 (∥ a)", "relative_intensity": 0, "raman_active": true, "kinetic_energy": "H 96%", "motion": "bends B₃H₈ groups"}, {"frequency_cm-1": 395, "symmetry": "A1 (∥ c)", "relative_intensity": 5, "raman_active": true, "kinetic_energy": "H 90%", "motion": "bends B₃H₈ groups"}, {"frequency_cm-1": 434, "symmetry": "B2 (∥ b)", "relative_intensity": 1, "raman_active": true, "kinetic_energy": "H 92%", "motion": "bends B₃H₈ groups"}, {"frequency_cm-1": 587, "symmetry": "A1 (∥ c)", "relative_intensity": 0, "raman_active": true, "kinetic_energy": "B 80%, H 20%", "motion": "stretches B–B"}, {"frequency_cm-1": 593, "symmetry": "B2 (∥ b)", "relative_intensity": 0, "raman_active": true, "kinetic_energy": "B 78%, H 21%", "motion": "stretches B–B"}, {"frequency_cm-1": 702, "symmetry": "B1 (∥ a)", "relative_intensity": 21, "raman_active": true, "kinetic_energy": "B 77%, H 23%", "motion": "stretches B–B"}, {"frequency_cm-1": 723, "symmetry": "A2", "relative_intensity": null, "raman_active": true, "kinetic_energy": "B 77%, H 23%", "motion": "stretches B–B"}, {"frequency_cm-1": 741, "symmetry": "A1 (∥ c)", "relative_intensity": 2, "raman_active": true, "kinetic_energy": "H 95%", "motion": "bends B₃H₈ groups"}, {"frequency_cm-1": 752, "symmetry": "B2 (∥ b)", "relative_intensity": 0, "raman_active": true, "kinetic_energy": "H 92%", "motion": "bends B₃H₈ groups"}, {"frequency_cm-1": 761, "symmetry": "A1 (∥ c)", "relative_intensity": 0, "raman_active": true, "kinetic_energy": "H 69%, B 31%", "motion": "bends B₃H₈ groups"}, {"frequency_cm-1": 765, "symmetry": "B2 (∥ b)", "relative_intensity": 2, "raman_active": true, "kinetic_energy": "H 68%, B 32%", "motion": "bends B₃H₈ groups"}, {"frequency_cm-1": 820, "symmetry": "A2", "relative_intensity": null, "raman_active": true, "kinetic_energy": "H 70%, B 30%", "motion": "bends B₃H₈ groups"}, {"frequency_cm-1": 837, "symmetry": "B1 (∥ a)", "relative_intensity": 1, "raman_active": true, "kinetic_energy": "H 69%, B 31%", "motion": "bends B₃H₈ groups"}, {"frequency_cm-1": 859, "symmetry": "B2 (∥ b)", "relative_intensity": 3, "raman_active": true, "kinetic_energy": "B 57%, H 43%"}, {"frequency_cm-1": 865, "symmetry": "A1 (∥ c)", "relative_intensity": 1, "raman_active": true, "kinetic_energy": "B 58%, H 42%"}, {"frequency_cm-1": 887, "symmetry": "B1 (∥ a)", "relative_intensity": 9, "raman_active": true, "kinetic_energy": "H 67%, B 33%", "motion": "bends B₃H₈ groups"}, {"frequency_cm-1": 893, "symmetry": "A2", "relative_intensity": null, "raman_active": true, "kinetic_energy": "H 67%, B 33%", "motion": "bends B₃H₈ groups"}, {"frequency_cm-1": 908, "symmetry": "A1 (∥ c)", "relative_intensity": 0, "raman_active": true, "kinetic_energy": "H 64%, B 36%", "motion": "bends B₃H₈ groups"}, {"frequency_cm-1": 910, "symmetry": "B2 (∥ b)", "relative_intensity": 2, "raman_active": true, "kinetic_energy": "H 67%, B 33%", "motion": "bends B₃H₈ groups"}, {"frequency_cm-1": 979, "symmetry": "B1 (∥ a)", "relative_intensity": 3, "raman_active": true, "kinetic_energy": "H 94%", "motion": "bends B₃H₈ groups"}, {"frequency_cm-1": 981, "symmetry": "A2", "relative_intensity": null, "raman_active": true, "kinetic_energy": "H 95%", "motion": "bends B₃H₈ groups"}, {"frequency_cm-1": 1023, "symmetry": "A1 (∥ c)", "relative_intensity": 1, "raman_active": true, "kinetic_energy": "H 95%", "motion": "bends B₃H₈ groups"}, {"frequency_cm-1": 1028, "symmetry": "A2", "relative_intensity": null, "raman_active": true, "kinetic_energy": "H 86%", "motion": "bends B₃H₈ groups"}, {"frequency_cm-1": 1031, "symmetry": "B1 (∥ a)", "relative_intensity": 14, "raman_active": true, "kinetic_energy": "H 86%", "motion": "bends B₃H₈ groups"}, {"frequency_cm-1": 1044, "symmetry": "B2 (∥ b)", "relative_intensity": 0, "raman_active": true, "kinetic_energy": "H 94%", "motion": "bends B₃H₈ groups"}, {"frequency_cm-1": 1123, "symmetry": "A2", "relative_intensity": null, "raman_active": true, "kinetic_energy": "H 99%", "motion": "bends B₃H₈ groups"}, {"frequency_cm-1": 1143, "symmetry": "B1 (∥ a)", "relative_intensity": 0, "raman_active": true, "kinetic_energy": "H 99%", "motion": "bends B₃H₈ groups"}, {"frequency_cm-1": 1196, "symmetry": "A1 (∥ c)", "relative_intensity": 5, "raman_active": true, "kinetic_energy": "H 91%", "motion": "bends B₃H₈ groups"}, {"frequency_cm-1": 1198, "symmetry": "B2 (∥ b)", "relative_intensity": 16, "raman_active": true, "kinetic_energy": "H 91%", "motion": "bends B₃H₈ groups"}, {"frequency_cm-1": 1209, "symmetry": "B1 (∥ a)", "relative_intensity": 14, "raman_active": true, "kinetic_energy": "H 91%", "motion": "bends B₃H₈ groups"}, {"frequency_cm-1": 1217, "symmetry": "A2", "relative_intensity": null, "raman_active": true, "kinetic_energy": "H 93%", "motion": "bends B₃H₈ groups"}, {"frequency_cm-1": 1228, "symmetry": "B2 (∥ b)", "relative_intensity": 2, "raman_active": true, "kinetic_energy": "H 86%", "motion": "bends B₃H₈ groups"}, {"frequency_cm-1": 1231, "symmetry": "A1 (∥ c)", "relative_intensity": 1, "raman_active": true, "kinetic_energy": "H 87%", "motion": "bends B₃H₈ groups"}, {"frequency_cm-1": 1383, "symmetry": "B1 (∥ a)", "relative_intensity": 19, "raman_active": true, "kinetic_energy": "H 96%", "motion": "stretches B–H antisymmetrically"}, {"frequency_cm-1": 1384, "symmetry": "A2", "relative_intensity": null, "raman_active": true, "kinetic_energy": "H 96%", "motion": "stretches B–H antisymmetrically"}, {"frequency_cm-1": 1474, "symmetry": "A1 (∥ c)", "relative_intensity": 0, "raman_active": true, "kinetic_energy": "H 98%", "motion": "stretches B–H"}, {"frequency_cm-1": 1478, "symmetry": "B2 (∥ b)", "relative_intensity": 0, "raman_active": true, "kinetic_energy": "H 98%", "motion": "stretches B–H"}, {"frequency_cm-1": 2213, "symmetry": "B1 (∥ a)", "relative_intensity": 0, "raman_active": true, "kinetic_energy": "H 94%", "motion": "stretches B–H"}, {"frequency_cm-1": 2215, "symmetry": "A2", "relative_intensity": null, "raman_active": true, "kinetic_energy": "H 94%", "motion": "stretches B–H"}, {"frequency_cm-1": 2215, "symmetry": "B2 (∥ b)", "relative_intensity": 13, "raman_active": true, "kinetic_energy": "H 94%", "motion": "stretches B–H"}, {"frequency_cm-1": 2216, "symmetry": "A1 (∥ c)", "relative_intensity": 0, "raman_active": true, "kinetic_energy": "H 94%", "motion": "stretches B–H"}, {"frequency_cm-1": 2461, "symmetry": "A1 (∥ c)", "relative_intensity": 1, "raman_active": true, "kinetic_energy": "H 95%", "motion": "stretches B–H"}, {"frequency_cm-1": 2466, "symmetry": "B2 (∥ b)", "relative_intensity": 100, "raman_active": true, "kinetic_energy": "H 95%", "motion": "stretches B–H"}, {"frequency_cm-1": 2474, "symmetry": "B1 (∥ a)", "relative_intensity": 45, "raman_active": true, "kinetic_energy": "H 95%", "motion": "stretches B–H symmetrically"}, {"frequency_cm-1": 2493, "symmetry": "B2 (∥ b)", "relative_intensity": 7, "raman_active": true, "kinetic_energy": "H 94%", "motion": "stretches B–H symmetrically"}, {"frequency_cm-1": 2494, "symmetry": "A2", "relative_intensity": null, "raman_active": true, "kinetic_energy": "H 95%", "motion": "stretches B–H symmetrically"}, {"frequency_cm-1": 2505, "symmetry": "A1 (∥ c)", "relative_intensity": 1, "raman_active": true, "kinetic_energy": "H 95%", "motion": "stretches B–H symmetrically"}, {"frequency_cm-1": 2513, "symmetry": "A2", "relative_intensity": null, "raman_active": true, "kinetic_energy": "H 89%", "motion": "stretches B–H antisymmetrically"}, {"frequency_cm-1": 2519, "symmetry": "A1 (∥ c)", "relative_intensity": 97, "raman_active": true, "kinetic_energy": "H 89%", "motion": "stretches B–H antisymmetrically"}, {"frequency_cm-1": 2533, "symmetry": "A1 (∥ c)", "relative_intensity": 60, "raman_active": true, "kinetic_energy": "H 90%", "motion": "stretches B–H antisymmetrically"}, {"frequency_cm-1": 2534, "symmetry": "B2 (∥ b)", "relative_intensity": 0, "raman_active": true, "kinetic_energy": "H 91%", "motion": "stretches B–H"}, {"frequency_cm-1": 2538, "symmetry": "B1 (∥ a)", "relative_intensity": 0, "raman_active": true, "kinetic_energy": "H 89%", "motion": "stretches B–H antisymmetrically"}, {"frequency_cm-1": 2545, "symmetry": "B2 (∥ b)", "relative_intensity": 6, "raman_active": true, "kinetic_energy": "H 89%", "motion": "stretches B–H antisymmetrically"}]}, "ground_state": {"method": "r²SCAN+rVV10", "program": "dft", "energy_above_hull_meV_per_atom": 56, "magnetic_order": "none"}, "notes_on_the_results": {"notes": ["The second strongest line, at 2519 cm⁻¹, is 97% as strong as the strongest, so a small error could make them change places.", "The Born charges, as means over directions and each element's atoms, are 1.20 for Na, 0.24 for B and −0.24 for H. A line's dipole needn't follow from the mean Born charges, since their principal values run from −0.34 to 0.96 for B and from −0.62 to 0.11 for H.", "The polar mode at 65 cm⁻¹ is so soft that a small error in the forces would move it far.", "The remaining notes are on the crystal's structure and ground state.", "Its volume ends 8% smaller than in the measured structure from which it began, which is beyond the usual error."]}, "run_times": {"this_property": ["r²SCAN+rVV10 finite-difference Γ-point phonons with their ground state (24 atoms, 48 k-points): 79 s on 16 vCPUs (AMD EPYC).", "r²SCAN DFPT permittivity and Born charges with their ground state (24 atoms, 48 k-points, further k-points of its own for the field's response): 7 s on 16 vCPUs (AMD EPYC).", "Together these used 23 vCPU-minutes."]}}